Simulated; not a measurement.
{"formula": "SnSbF5", "space_group": "Cc", "property": "band gap under pressure", "method": {"name": "r²SCAN, from cells of slightly less and more volume with the shape and atoms relaxed, at 0 K", "program": "dft", "known_error": "In our tests of r²SCAN on nine mostly stiff crystals without moments, the gap's dE/d ln V was on average 1.0 eV from the measured one and its dE/dP 7 meV per GPa, though a soft crystal's error per GPa can be many times that."}, "notes": ["The slopes leave out spin–orbit coupling, which can change them.", "The remaining notes are on the crystal's structure and ground state.", "The gap of a halide in r²SCAN is typically 25 to 35% too narrow, by our tests."], "caution": "Some of these results are doubtful; see the notes after them.", "values": {"gap_slope_with_pressure_meV_per_GPa": 165, "gap_slope_with_log_volume_eV": -1.98, "least_direct_gap_slope_with_log_volume_eV": null, "hydrostatic_bulk_modulus_GPa": 12.0}, "structure": {"cell": {"a": 7.699, "b": 6.917, "c": 9.104, "beta": 101.02}, "sites": [["Sn", "4a", 0, 0.0091, 0], ["Sb", "4a", -0.0103, 0.5242, 0.7882], ["F", "4a", 0.0809, 0.2272, 0.8633], ["F", "4a", -0.0393, 0.2125, 0.1642], ["F", "4a", 0.1152, 0.4486, 0.6352], ["F", "4a", 0.2395, 0.6439, 0.8765], ["F", "4a", 0.2755, 0.0657, 0.1148]], "relaxed_in": "r²SCAN", "starting_structure": "a calculated one from the Alexandria database"}, "ground_state": {"method": "r²SCAN", "program": "dft", "energy_above_hull_meV_per_atom": 33, "band_gap_eV": 4.11, "band_gap_with_spin_orbit_eV": 4.05, "magnetic_order": "none"}, "notes_on_the_results": {"notes": ["With 2% less and more volume (steps of 0.02 in ln V), and the shape and atoms relaxed, the pressure changes by +0.26 and −0.22 GPa, which is a bulk modulus of 12.0 GPa. Each 1% of volume changes a by 0.46%, b by 0.25% and c by 0.41%, and the angles too.", "The r²SCAN gap changes by +41 meV when squeezed and by −39 meV when stretched, so dE/d ln V is −1.98 eV and dE/dP is 164.8 meV per GPa.", "The least direct gap changes by −32 meV when squeezed and by −29 meV when stretched. Those make no single slope. The squeezed side alone gives a dE/d ln V of 1.59 eV and the stretched side −1.47, and neither counts as a result.", "The remaining notes are on the crystal's structure and ground state.", "The crystal's relaxation moved far from the starting structure.", "The crystal lies 33 meV per atom above another structure of this formula, one built by analogy with a form of BaSbF₅, in space group Pbcm."]}, "run_times": {"this_property": ["r²SCAN relaxation in a fixed cell, 9 runs (14 atoms, 147 k-points): from 10 s (1 step) to 33 s (7 steps) on 16 vCPUs (AMD EPYC), summing to 3.4 min.", "r²SCAN single point with band energies (14 atoms, 48 k-points, bands at 53 k-points): 21 s on 4 vCPUs (AMD EPYC).", "r²SCAN single point with band energies, 2 runs (14 atoms, 48 k-points, bands at 53 k-points): 8 s each on 16 vCPUs (AMD EPYC).", "Together these used 60 vCPU-minutes."]}}